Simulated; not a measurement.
{"series": "The resistivity of O paired with a vacancy or a displaced atom in conductors for wiring (those whose own defects typically add over 60 µΩ·cm per at.%)", "what_changes": "the conductor, and the pair", "about": "These values are gathered from the members' own records, and the series may have further members that aren't given here. A pair of members is compared in the methods that have both. The methods disagree on it if two put it in opposite orders, each by more than any stated margin, and it's otherwise too close to tell if one is within that margin. Signs are counted likewise. A percentage is null where the mean size is within the margin. Agreement between methods doesn't show that they're right.", "quantities": [{"quantity": "the added resistivity in the dilute limit, in µΩ·cm per at.%, as a mean over directions", "methods_and_checks": ["The cold residual resistivity of a lone relaxed defect, by plane-wave PAW DFT, with no spin–orbit coupling. This method passed its lab check on elemental metals. The main method differed from the measured residual resistivities of 67 solutes and vacancies, in 12 elemental metals, by 30% on average, where our limit for passing is 35%. The 6 vacancies were off by a factor of 1.6 on average (5 too high), and the 12 solutes in cobalt by a factor of 1.6 on average (11 too low). The worst was a magnetic solute, too low by a factor of 4.9 in r²SCAN, but within a quarter in three other functionals. The main method differed from 6 less certain values, among them Ru's only two, by a factor of 2.3 on average. We found no measurement for Rh, Ir or a compound."], "members": [{"member": "Al6Re: O in a hole 3.1 Å from a vacancy on the Al site 8f", "note": "Defects add very much in this crystal, as they do in semimetals. The value is only the slope at vanishing concentration, with the pure, cold crystal's Fermi level. A whole at.% would shift and blur the bands, and may add far less, as it may at room temperature. In r²SCAN the pair is hardly bound, if at all, as its energy is +0.09 eV against two separate defects, O between the sites and a vacancy on the Al site 8f.", "r²SCAN": 75.8, "PBEsol": 74.3, "RPBE": 74.6, "LAK": 74.9}, {"member": "PtAl: O at a vacancy of Pt, near Pt on the Al site", "note": "Defects add very much in this crystal, as they do in semimetals. The value is only the slope at vanishing concentration, with the pure, cold crystal's Fermi level. A whole at.% would shift and blur the bands, and may add far less, as it may at room temperature.", "r²SCAN": 202.0, "PBEsol": 205.0, "RPBE": 155.0, "LAK": 204.0}, {"member": "Ti3Al: O near the Al site, with its atom gone and one or more others displaced"}, {"member": "Ti5Si3: O at a vacancy of Si, near Si on the Ti site 4d", "note": "Defects add very much in this crystal, as they do in semimetals. The value is only the slope at vanishing concentration, with the pure, cold crystal's Fermi level. A whole at.% would shift and blur the bands, and may add far less, as it may at room temperature. In r²SCAN it lies 3.0 eV above two separate defects, O between the sites and a vacancy on the Ti site 4d, so it's probably only metastable against parting into those.", "r²SCAN": 121.0, "PBEsol": 115.0, "RPBE": 122.0, "LAK": 125.0}]}]}